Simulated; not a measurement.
{"formula": "CrTaS4", "space_group": "P2/m", "property": "altermagnetism and spin splitting", "method": {"name": "r²SCAN+rVV10", "program": "dft", "known_error": "Its classing of a given order agreed with a second analysis for all 137 antiferromagnets in our tests, so it is as sure as the calculated order and structure."}, "notes": ["These values belong to the calculated collinear order, which may well not be the real one, and another order would have others.", "The values leave out spin–orbit coupling.", "The remaining notes are on the crystal's structure and ground state.", "r²SCAN+rVV10 can give a metal moments that are too large, or that the real one lacks, and can choose the wrong order."], "caution": "The crystal's structure or ground state is in some doubt; see the notes after the results.", "structure": {"cell": {"a": 5.83, "b": 3.44, "c": 6.241, "beta": 107.82}, "sites": [["Cr", "1a", 0, 0, 0], ["Ta", "1e", 0.5, 0.5, 0], ["S", "2m", 0.2507, 0, 0.7572], ["S", "2n", 0.2375, 0.5, 0.2344]], "relaxed_in": "r²SCAN+rVV10", "starting_structure": "a calculated one from the Alexandria database"}, "values": {"is_altermagnet": false, "largest_spin_moment_within_a_sphere_μB": 2.63}, "ground_state": {"method": "r²SCAN+rVV10", "program": "dft", "energy_above_hull_meV_per_atom": 12, "magnetic_order": "antiferromagnetic"}, "notes_on_the_results": {"notes": ["In the calculated order, spins are parallel out to 3.44 Å, and opposed in all of the Cr–Cr pairs at 5.83 Å and in all at 6.24 Å. The real crystal's pattern can be another.", "It isn't an altermagnet, since a translation takes one spin's atoms to the other's, which makes the two spins' bands the same at every k-point. None of the orders that were searched is one.", "The remaining notes are on the crystal's structure and ground state.", "The crystal lies 12 meV per atom above another structure of this formula, one built by analogy in space group C2.", "The ground state's bands, in r²SCAN+rVV10, touch or overlap only slightly, and that functional can close a real gap."]}}